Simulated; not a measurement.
{"conductor": "TaC (rock salt)", "boundary": "Σ21 (4-21)[11-2] symmetric tilt boundary", "disorientation_deg": 44.4, "series": ["The resistance of grain boundaries in TaC (rock salt): symmetric tilt about [11-2]", "The resistance of the Σ21 (4-21)[11-2] symmetric tilt boundary in cubic conductors"], "method": "Landauer transmission at zero bias between two semi-infinite perfect crystals, from plane-wave PAW DFT in our DFT code, in r²SCAN, PBEsol, LAK (the meta-GGA of Lebeda, Aschebrock and Kümmel) and PBEsol+SOC (with spin–orbit coupling), all on one structure. The junction's potential comes from a slab of 200 atoms, with about 15 Å or more of each crystal, k-points that span 57 Å or more, Fermi–Dirac occupations at 300 K and no search for lower electronic states. Each crystal's potential comes from a bulk run of its own. The plane waves fade out smoothly around 390 eV in r²SCAN, 390 eV in PBEsol, 570 eV in LAK and 390 eV in PBEsol+SOC. The conductance per area, G, is averaged over the electrons' energies at 300 K, with the atoms at rest, and is summed over 487 inequivalent k-points in r²SCAN, which the program refined. With G₁ and G₂ the perfect crystals' ballistic conductances, the specific resistance is 1/G − (1/G₁ + 1/G₂)/2, a formula that takes the arriving electrons' directions to be randomised. 1 fΩ m² is 10⁻¹⁵ Ω m². In r²SCAN, PBEsol, LAK and PBEsol+SOC we left out the program's second self-consistent run, at 300 K and on refined k-points.", "structure_found_by": "The clean boundary is flat, ordered and at 0 K. 1,680 trials on interatomic potentials, ranked by the learned potential PET-MAD, proposed its forms, at the crystal's own composition. r²SCAN relaxed the best in a periodic bicrystal, whose boundaries are about 13 Å apart, and this is the lowest that ended soundly, or the simplest that ties with it. It was then set between two perfect crystals at r²SCAN's lattice, which were held at the offset of that bicrystal's grains, and r²SCAN relaxed the 19 Å between them again, in a slab with about 7 Å or more of each.", "tests": "On 15 ordered grain boundaries in 11 conductors, 25 Å of each crystal in the slab changed the resistance by at most 0.5%. Relaxing a region about 10 Å thicker around each of those boundaries changed its resistance by at most 2%. As a second code, SIESTA with TBtrans repeated 200 of our smaller ordered boundaries in PBEsol, on the same structures and by the same formula. Of those, 95 had a guest, and 183 were drawn at random. It gave no result on 2 more. Our DFT code's whole resistance differed from SIESTA's by a median 1.3%, and by at most 20%.", "lab_check": "We found no usable measurement of the resistance of a boundary or fault in such a compound. On elemental metals' clean boundaries this method missed its lab check, as in earlier studies, since real polycrystals resisted up to several times as much.", "doubts": ["Some of these results are doubtful; see the notes after them."], "results": {"r²SCAN": {"specific_resistance_fOhm_m2": 1.82, "conductance_per_fOhm_m2": 0.3639, "perfect_crystal's_ballistic_conductance_per_fOhm_m2": 1.08, "percent_of_channels_reflected": 66.3, "program's_estimate_of_the_k_sum's_error_in_the_conductance_percent": 0.8}, "PBEsol": {"specific_resistance_fOhm_m2": 1.77, "conductance_per_fOhm_m2": 0.3702, "perfect_crystal's_ballistic_conductance_per_fOhm_m2": 1.08, "percent_of_channels_reflected": 65.6, "program's_estimate_of_the_k_sum's_error_in_the_conductance_percent": 0.7}, "LAK": {"specific_resistance_fOhm_m2": 1.82, "conductance_per_fOhm_m2": 0.3644, "perfect_crystal's_ballistic_conductance_per_fOhm_m2": 1.08, "percent_of_channels_reflected": 66.3, "program's_estimate_of_the_k_sum's_error_in_the_conductance_percent": 0.7}, "PBEsol+SOC": {"specific_resistance_fOhm_m2": 1.76, "conductance_per_fOhm_m2": 0.3715, "perfect_crystal's_ballistic_conductance_per_fOhm_m2": 1.07, "percent_of_channels_reflected": 65.4, "program's_estimate_of_the_k_sum's_error_in_the_conductance_percent": 0.9}}, "range_across_methods_as_percent_of_their_mean": 3.4, "resistivity_that_one_such_boundary_across_a_line_every_10_nm_would_add_uOhm_cm": {"r²SCAN": 18.2, "PBEsol": 17.7, "LAK": 18.2, "PBEsol+SOC": 17.6}, "copper_calculated_likewise": {"boundary": "Σ5 (210)[001] symmetric tilt boundary", "specific_resistance_fOhm_m2": {"r²SCAN": 0.142, "PBEsol": 0.14, "LAK": 0.146}, "this_boundary's_over_that": {"r²SCAN": 13, "PBEsol": 13, "LAK": 12}}, "the_boundary": {"about": "In r²SCAN, for the clean boundary in the periodic bicrystal. A bond joins unlike atoms within 2.79 Å. An atom is disturbed if its neighbours lie, as a root mean square, over a tenth of the shortest bond from their places in either grain.", "lattice_constants_A": [4.462, 4.462, 4.462], "energy_J_m2": 2.603, "excess_volume_A3_per_A2": 0.45, "repeat's_area_A2": 45.6, "the_boundary's_plane_is": "a mirror", "disturbed_atoms_per_nm2": 48.2, "net_bonds_missing_per_nm2": 17.5, "shortest_distances_A": {"bicrystal": {"C–C": 1.52, "C–Ta": 2.03, "Ta–Ta": 2.57}, "bulk": {"C–C": 3.16, "C–Ta": 2.23, "Ta–Ta": 3.16}}}, "its_electrons": {"method": "r²SCAN", "percent_reflected_at_0.15_eV_below_the_Fermi_level_at_it_and_0.15_eV_above": [67, 66, 65], "least_and_most_Bader_charge_e": {"between_the_crystals": {"C": [-2.07, -1.4], "Ta": [1.6, 2.05]}, "in_the_lower_crystal": {"C": -2.01, "Ta": 2.01}}}, "structure": {"repeat_in_the_plane_A": [[5.4647, 0.0, 0.0], [0.0, 8.3474, 0.0]], "lower_crystal": {"fills_the_heights_below_A": 3.144, "vectors_A": [[-5.4647, 0.0, 0.0], [0.0, -8.3474, 0.0], [0.9108, -2.9812, 0.4868]], "atoms_A": [["Ta", 0.0, -3.577, 4.848], ["C", 0.0, 0.0, 6.308]]}, "atoms_between_A": [["C", -0.005, 1.189, 3.38], ["Ta", 2.728, 5.366, 3.389], ["C", 0.91, 6.558, 3.867], ["Ta", 3.634, 2.383, 3.856], ["C", 1.819, 3.575, 4.369], ["Ta", 4.555, 7.742, 4.368], ["C", 2.734, 0.597, 4.848], ["Ta", -0.007, 4.769, 4.836], ["C", 3.647, 5.963, 5.35], ["Ta", 0.9, 1.78, 5.34], ["C", 4.548, 2.981, 5.817], ["Ta", 1.818, 7.142, 5.786], ["C", 0.0, 0.005, 6.304], ["Ta", 2.735, 4.175, 6.31], ["C", 0.91, 5.361, 6.79], ["Ta", 3.623, 1.185, 6.789], ["C", 1.813, 2.378, 7.264], ["Ta", 4.595, 6.596, 7.303], ["C", 2.743, 7.763, 7.791], ["Ta", 0.013, 3.563, 7.801], ["Ta", 0.87, 0.61, 8.243], ["C", 3.648, 4.769, 8.258], ["Ta", 1.822, 6.015, 8.704], ["C", 4.55, 1.772, 8.774], ["Ta", 2.695, 2.844, 9.222], ["C", 0.008, 7.16, 9.245], ["C", 0.885, 4.15, 9.639], ["Ta", 3.655, 8.332, 9.778], ["Ta", 4.513, 5.331, 10.163], ["C", 1.83, 1.179, 10.254], ["C", 2.777, 6.58, 10.718], ["Ta", 5.456, 2.444, 10.785], ["Ta", 0.962, 7.755, 11.063], ["C", 3.638, 3.572, 11.144], ["Ta", 1.832, 4.759, 11.336], ["C", 4.599, 0.64, 11.86], ["C", 0.184, 6.088, 12.617], ["C", 1.03, 3.092, 12.617], ["Ta", 2.957, 2.149, 12.617], ["Ta", 3.768, 7.089, 12.617], ["C", 4.599, 0.64, 13.373], ["Ta", 1.832, 4.759, 13.898], ["C", 3.638, 3.572, 14.089], ["Ta", 0.962, 7.755, 14.17], ["Ta", 5.456, 2.444, 14.448], ["C", 2.777, 6.58, 14.515], ["C", 1.83, 1.179, 14.979], ["Ta", 4.513, 5.331, 15.07], ["Ta", 3.655, 8.332, 15.455], ["C", 0.885, 4.15, 15.595], ["C", 0.008, 7.16, 15.989], ["Ta", 2.695, 2.844, 16.011], ["C", 4.55, 1.772, 16.46], ["Ta", 1.822, 6.015, 16.529], ["C", 3.648, 4.769, 16.975], ["Ta", 0.87, 0.61, 16.991], ["Ta", 0.013, 3.563, 17.432], ["C", 2.743, 7.763, 17.443], ["Ta", 4.595, 6.596, 17.93], ["C", 1.813, 2.378, 17.97], ["Ta", 3.623, 1.185, 18.444], ["C", 0.91, 5.361, 18.444], ["C", 0.0, 0.005, 18.929], ["Ta", 2.735, 4.175, 18.924], ["C", 4.548, 2.981, 19.416], ["Ta", 1.818, 7.142, 19.447], ["C", 3.647, 5.963, 19.883], ["Ta", 0.9, 1.78, 19.893], ["C", 2.734, 0.597, 20.386], ["Ta", -0.007, 4.769, 20.398], ["C", 1.819, 3.575, 20.864], ["Ta", 4.555, 7.742, 20.865], ["C", 0.91, 6.558, 21.366], ["Ta", 3.634, 2.383, 21.378], ["C", -0.005, 1.189, 21.854], ["Ta", 2.728, 5.366, 21.844]], "upper_crystal": {"fills_the_heights_above_A": 22.089, "vectors_A": [[5.4647, 0.0, 0.0], [0.0, 8.3474, 0.0], [-0.9108, 2.9812, 0.4868]], "atoms_A": [["Ta", 0.0, 3.577, 17.465], ["C", 0.0, 0.0, 18.925]]}}, "notes_on_the_results": {"doubts": ["In the transmission's longer slab r²SCAN leaves a force of 0.19 eV/Å on a relaxed atom."]}, "run_times": ["r²SCAN relaxation between two leads, in our DFT code (132 atoms): 399 s on 32 vCPUs (AMD EPYC 9755).", "r²SCAN transmission in our DFT code (200 atoms): 202 s on one H100.", "PBEsol transmission in our DFT code (200 atoms): 3,033 s on 32 vCPUs (AMD EPYC 9755).", "LAK transmission in our DFT code, in which at least one calculation stopped for want of memory: 142 s on 32 vCPUs (AMD EPYC 9755).", "LAK transmission in our DFT code (200 atoms): 198 s on one H100.", "PBEsol+SOC transmission in our DFT code (200 atoms): 1,278 s on one H100."]}